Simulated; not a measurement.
{"formula": "MnThBr6", "space_group": "P-31m", "property": "magnetocrystalline anisotropy and orbital moments", "method": {"name": "r²SCAN with spin–orbit coupling, in the projected form, by second variation", "program": "dft", "known_error": "On insulators with first-row d³ or high-spin d⁵ ions in our tests, it missed the measured anisotropy by up to 0.35 meV per magnetic atom. On eight of those in the DFT code, second variation missed by up to 0.13 meV, which was half of that crystal's measured value, and gave the wrong sign for one with a tiny anisotropy. r²SCAN has no unique form for spins that can tilt. On 60 random magnets with small cells, in the DFT code but with older PAW data and coarser k-meshes, the spin–orbit part in its multicollinear form, which we trust less, differed from the projected form's by a median of 21%, and had the other sign for 6. In the projected form, second variation came within 10% of self-consistent runs for 56 of the 58 of those that had both."}, "notes": ["These values belong to the calculated collinear order, which may well not be the real one, and another order would have others.", "Spin–orbit coupling is added to the collinear state by second variation. In r²SCAN the spin moments within atomic spheres are Mn ±4.50 μB. This calculation leaves out the U, so its moments and gap differ from the ground state's. Without spin–orbit coupling, and on a rough k-mesh, the gap is about 2.7 eV.", "With so heavy an element, second variation can be a third off a self-consistent result.", "The anisotropy is for 0 K, and includes the dipolar energy. We haven't tested the orbital moments against measurements.", "The remaining notes are on the crystal's structure and ground state.", "In our tests on five chlorides and bromides, the gap in r²SCAN with a U was up to 1.5 eV too narrow.", "r²SCAN+U+rVV10 can choose the wrong magnetic order, or give one to a crystal that really has none."], "structure": {"cell": {"a": 6.706, "c": 6.976}, "sites": [["Mn", "1a", 0, 0, 0], ["Th", "1b", 0, 0, 0.5], ["Br", "6k", 0.3228, 0, 0.2347]], "relaxed_in": "r²SCAN+U+rVV10 (U = 1.7 eV on Mn)", "starting_structure": "a calculated one from the Alexandria database"}, "values": {"anisotropy_constant_MJ_per_m3": 0.027, "anisotropy_energy_meV_per_magnetic_atom": 0.046, "easy_axis": "[0.04 0.04 1]", "hard_axis": "[1 −1 0]", "direction_is_clear_of_the_known_error": false, "orbital_moments_μB": {"spins along [0.04 0.04 1]": {"Mn": 0.014}, "spins along [1 1 −0.04]": {"Mn": 0.015}}}, "ground_state": {"method": "r²SCAN+U+rVV10", "program": "dft", "energy_above_hull_meV_per_atom": 91, "magnetic_order": "antiferromagnetic"}, "notes_on_the_results": {"notes": ["In the calculated order, spins are opposed in 2/3 of the Mn–Mn pairs at 6.71 Å and in all at 6.98 Å. The real crystal's pattern can be another.", "The easiest direction comes out as [0.04 0.04 1]. Spins along [1 1 −0.04] cost 0.046 meV per magnetic atom more, and along [1 −1 0], the hardest, 0.061. The barrier between the first two is K = 0.0274 MJ/m³. K is less than semilocal functionals usually miss by in an insulator, so which direction is easier isn't settled.", "In meV per magnetic atom, the energy along [1 1 −0.04] less that along [0.04 0.04 1] is made of +0.057 from spin–orbit coupling in second variation and −0.011 from the dipolar fields between the atoms (without a sample's shape). Half the change in each element's spin–orbit energy is Mn +0.036, Th +0.063, Br −0.037. That splits what two elements cause together equally between them, and would add up to the first part if second order were exact.", "Orbital moments are means over a site's atoms, projected on orthogonalised (Löwdin) atomic orbitals, in second variation, and positive where parallel to the atom's spin.", "The dipolar part is summed over the spin density of the run without spin–orbit coupling. It leaves out each atom's field on itself, taking an atom to be all the points that lie nearest to it.", "In its projected form, r²SCAN sees the spin density only along the direction that is being tested, so a tilt of the spins away from that direction has no exchange field.", "The finest k-mesh has 192 points, with a smearing of 0.05 eV. The directions are compared by their free energies at that smearing. The PAW data and the cutoff, of 528 eV, are the defaults of the DFT code.", "The remaining notes are on the crystal's structure and ground state.", "The crystal's relaxation began in space group C2/m with 8 atoms in the primitive cell, and ended within 0.03 Å of the higher symmetry of space group P-31m."]}, "run_times": {"this_property": ["r²SCAN single point (16 atoms, 24 k-points, spin-polarised): 19 s on 4 vCPUs (Intel Xeon).", "NumPy and SciPy, dipolar sum over the spin density: 14 s on 4 vCPUs (Intel Xeon).", "r²SCAN single point with force-theorem magnetic anisotropy, continued from the converged state, 2 runs (16 atoms, 24 k-points, spin-polarised): 62 s and 2.4 min (192-point k-mesh for the non-self-consistent bands) on 4 vCPUs (Intel Xeon).", "Together these used 16 vCPU-minutes."]}}